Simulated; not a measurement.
{"formula": "Hf2GaSi", "space_group": "P2_1/m", "property": "orbital make-up of the electronic states", "method": {"name": "r²SCAN, with Löwdin's projections of the states", "program": "our DFT code", "known_error": "In our tests on 61 crystals, our DFT code and VASP agreed within 0.05 eV on a centre and 1 point on a share nine times in ten, but another choice of orbitals often changes a share by 10 to 60% of itself, and typically moves a centre by 0.1 eV, or by 0.3 for an early metal's d and 0.7 for a metal's p."}, "notes": ["Our DFT code projects the states on free atoms' orbitals, made orthogonal by Löwdin's method, and our own script averages over energy, so counts and shares are approximate.", "A shell's centre is the mean energy of the middle 80% of its filled states, over all its element's atoms, and its marks are the means around their 10% and 90% points. Its count includes its share of the bonds, so a formally empty shell has one too.", "Energies are from the Fermi level, and states are counted down to −17 eV. A shell may have gaps between its marks, so its centre is a mean and needn't be a level. Weight in a distant band can pull a mark far out, and the centre too.", "Densities of states are of both spins, and are converged to about 5%, except beside narrow peaks and in dips. Those at the Fermi level are averaged over about 0.1 eV, so beside a steep edge they take in its tail.", "The rest of the states lies in shells that aren't named, such as most elements' outer s, or in no orbital, as between the atoms. Most metals' empty p shells aren't projected on, so their neighbours' counts and shares take in part of that weight.", "These states are calculated without spin–orbit coupling, which would split Hf 5d."], "structure": {"cell": {"a": 5.321, "b": 3.753, "c": 7.54, "beta": 110.16}, "sites": [["Hf", "2e", 0.2052, 0.25, 0.4233], ["Hf", "2e", 0.7252, 0.25, 0.9318], ["Ga", "2e", 0.6218, 0.25, 0.2909], ["Si", "2e", 0.133, 0.25, 0.7914]], "relaxed_in": "r²SCAN", "starting_structure": "a calculated one from the Alexandria database"}, "values": {"filled_shells": {"Hf 5d": {"electrons_per_atom": 3.2, "centre_eV": -2.25, "lower_mark_eV": -6.6, "upper_mark_eV": -0.4}, "Ga 4s": {"electrons_per_atom": 1.0, "centre_eV": -7.28, "lower_mark_eV": -10.4, "upper_mark_eV": -3.3}, "Ga 4p": {"electrons_per_atom": 2.4, "centre_eV": -3.31, "lower_mark_eV": -8.2, "upper_mark_eV": -1.2}, "Si 3p": {"electrons_per_atom": 2.9, "centre_eV": -3.58, "lower_mark_eV": -7.1, "upper_mark_eV": -1.7}}, "states_at_the_fermi_level_per_eV_per_atom": 0.38, "mean_states_per_eV_per_atom_in_ranges_from_the_fermi_level": {"−1.5 to 0 eV": 0.55, "−0.3 to 0 eV": 0.41, "0 to 0.3 eV": 0.38, "0 to 1.5 eV": 0.33}, "shares_at_the_fermi_level_percent": {"Hf 5d": 84, "Ga 4p": 6, "Si 3p": 4, "the rest": 5}, "states_at_the_fermi_level_per_eV_per_atom_of_its_element": {"Hf 5d": 0.63, "Ga 4s": 0.006, "Ga 4p": 0.095, "Si 3p": 0.066}}, "ground_state": {"method": "r²SCAN", "program": "our DFT code", "energy_above_hull_meV_per_atom": 0, "magnetic_order": "none"}, "notes_on_the_results": {"notes": ["Within 1.5 eV of the Fermi level the density of states, per eV and atom and averaged over about 0.1 eV, is highest (0.75) at −1.30 eV. Within 1.5 eV of the Fermi level it is lowest (0.20) at +0.75 eV."]}, "run_times": {"this_property": ["Our DFT code, r²SCAN single point with density of states (8 atoms, 350 k-points, 2,340-point k-mesh for the density of states): 44 s on 16 vCPUs (AMD EPYC)."]}}